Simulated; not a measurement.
{"formula": "Pd3Zn4", "space_group": "R-3m", "property": "relaxed structure and formation energy", "method": {"name": "r²SCAN", "program": "dft", "known_error": "On alloys and other crystals with few anions or none in our tests, it missed measured formation enthalpies by 0.05 eV per atom and volumes by 1.5% on average. Its competing phases and elements may have used any of our builds. Put on one zero, their energies agreed within 0.13 meV per atom in nine of ten, but about one magnetic run in fifty ended in another state."}, "notes": ["A learned potential took the relaxation's first steps, and DFT finished it. No distortion of lower symmetry was looked for, except any that an order of spins or orbitals brings, so the crystal may be unstable against one.", "The hull is built from a list of measured and predicted phases of these elements, in the same method. Most of those were relaxed by a learned potential and then loosely by DFT, which in a few left the potential's cell as it was.", "In our tests the cohesive energies of 22 transition metals missed by 0.4 eV per atom on average, and a compound carries its elements' errors in proportion.", "The states at the Fermi level are averaged over about 0.1 eV.", "A label such as Pd1 counts that element's sites, in the structure's order.", "The formation energy is relative to fcc Pd (ferromagnetic in r²SCAN, unlike the real metal; the moments lower that metal by about 10 meV per Pd atom) and hcp Zn."], "values": {"formation_energy_eV_per_atom": -0.445, "energy_above_hull_meV_per_atom": 88, "cohesive_energy_eV_per_atom": 3.04, "band_gap_eV": 0.0, "states_at_fermi_level_per_eV_per_atom": 0.39, "unenhanced_sommerfeld_coefficient_mJ_per_K2_per_mol_of_atoms": 0.91, "density_g_per_cm3": 9.08, "volume_Å3_per_atom": 15.17, "magnetic_order": "none", "dimensions_of_bonding": 3, "is_polar": false, "nearest_neighbours_Å": {"Pd–Zn": 2.52}, "neighbours": {"Pd1": "8 Zn (2 at 2.62 and 6 at 2.67 Å) and 6 Pd at 2.94 Å", "Pd2": "8 Zn at 2.52 to 2.66 Å and 3 Pd at 2.94 Å", "Zn1": "5 Pd (1 at 2.52, 1 at 2.62 and 3 at 2.66 Å) and 6 Zn (3 at 2.89 and 3 at 2.93 Å)", "Zn2": "7 Pd (3 at 2.53, 1 at 2.65 and 3 at 2.67 Å) and 3 Zn at 2.93 Å"}, "lowest_mixture_of_other_formulas": [{"formula": "PdZn", "space_group": "P4/mmm", "share_of_atoms": 0.714, "formation_energy_eV_per_atom": -0.596, "structure_is_from": "the Materials Project"}, {"formula": "PdZn3", "space_group": "I4/mmm", "share_of_atoms": 0.286, "formation_energy_eV_per_atom": -0.376, "structure_is_from": "the Materials Project"}], "energy_above_that_mixture_meV_per_atom": 88}, "structure": {"cell": {"a": 4.258, "c": 20.289}, "sites": [["Pd", "3a", 0, 0, 0], ["Pd", "6c", 0, 0, 0.2537], ["Zn", "6c", 0, 0, 0.1294], ["Zn", "6c", 0, 0, 0.3842]], "relaxed_in": "r²SCAN", "before_relaxation": {"source": "a calculated one from the Alexandria database", "space_group": "R-3m", "cell": {"a": 4.31, "c": 20.582}, "sites": [["Pd", "3a", 0, 0, 0], ["Pd", "6c", 0, 0, 0.2536], ["Zn", "6c", 0, 0, 0.1294], ["Zn", "6c", 0, 0, 0.3835]]}}, "notes_on_the_results": {"notes": ["Another structure of this formula, one from Alexandria in space group Immm, lies 73 meV per atom below the crystal. That structure has a formation energy of −0.518 eV per atom and 13.9 Å³ per atom, and is listed with 7 atoms in its primitive cell. On its own mesh of k-points, that structure's gap is zero in r²SCAN.", "No lower state came from starting with parallel spins."]}, "run_times": {"relaxation_and_ground_state": ["The learned potential PET-MAD, first guess at the structure, which DFT may not use (7 atoms): 13 s on 4 vCPUs (AMD EPYC).", "r²SCAN single point, 5 runs (7 atoms): from 9 s (320 k-points, light settings) to 19 s (864 k-points) on 4 vCPUs (Intel Xeon), summing to 67 s.", "r²SCAN relaxation (7 atoms, 392 k-points, 7 steps): 23 s on 4 vCPUs (Intel Xeon).", "r²SCAN relaxation (7 atoms, 864 k-points, 5 steps): 16 s on 16 vCPUs (Intel Xeon).", "r²SCAN single point with band energies (7 atoms, 500 k-points, bands at 213 k-points): 22 s on 4 vCPUs (Intel Xeon).", "Together these used 13 vCPU-minutes."]}}